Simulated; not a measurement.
{"material": "amorphous SiO₂/largely crystalline HfO₂ with an oxide layer of 50% B and 50% Mo", "family": "dipole layers between amorphous silica and largely crystalline hafnia", "design": {"dopant": "Mo", "codopant": "B", "share": 50}, "added_cations_1e14_per_cm2": {"B": 3.63, "Mo": 3.63}, "method": "Learned potentials made this structure. NEP89 quenched the two films, and PET-MAD relaxed them, and then, with every mass set to 25 u, melted the middle of the stack at 5000 K, held it at 3200 K for 4.5 ps, cooled it to 1400 K in 9 ps and then to 100 K, and relaxed it. r²SCAN at 500 eV (PAW, Γ point, dipole correction) then relaxed it for up to 12 steps, towards 0.12 eV/Å. Atoms tagged 0 stayed where the potentials put them, and those tagged 2 moved as one body. The undoped stacks' and crystalline oxides' values were calculated beforehand in the DFT code, with the same PAW files. A threshold shift is the vacuum step of a blank, which is the same stack with a layer of HfO₂, less this stack's.", "check_against_measurements": "This method missed its check: for six elements, differences between mean shifts were 0.32 V off, where 0.25 was allowed and predicting no change gives 0.44. That supports a large change's direction, and not its size. The other quantities are unchecked. No measured shift was compared for B. No measured shift was compared for Mo.", "limits": "There is no silicon channel, gate metal or fixed charge, and the layer was put at the interface by hand. The potentials have no explicit long-range electrostatics. PET-MAD's energies favour large dipoles more than r²SCAN's do, so it probably exaggerates differences between layers. The slab's free faces can set its gap. The melt's height is fixed by an assumed volume for each oxide, which the added thickness mostly repeats.", "note": "This is one small glass. Its step scatters from glass to glass by 0.6 to 1.2 V, depending on the layer, so only the mean of many is a prediction. A state's shares are as the DFT code divides it among the atoms, and another division would give other shares.", "zero_of_the_shifts": "The blank only adds HfO₂ to HfO₂, which should shift nothing, yet its vacuum step lies 0.26 ± 0.05 V from that of the stack with no layer, for an unknown cause. So the zero of these shifts is unsure by about that much, and those from the blank were mostly more negative than the measured ones. This layer's mean shift is negative from the blank and positive from the stack with no layer, so the calculation doesn't show which way it moves a threshold.", "threshold_shift_of_all_cells_V": {"mean": -0.224, "standard_error": 0.072, "cells": 122, "mean_from_the_stack_with_no_layer": 0.048}, "r2SCAN": {"vacuum_step_hafnia_less_silica_eV": -0.721, "slab_gap_eV": 1.918, "highest_filled_state_shares": {"O": 0.96, "Si": 0.0, "Hf": 0.04, "Mo": 0.0, "B": 0.0}, "lowest_empty_state_shares": {"O": 0.38, "Si": 0.01, "Hf": 0.02, "Mo": 0.59, "B": 0.0}, "threshold_shift_V": -0.693, "largest_force_left_eV_per_angstrom": 0.103, "dopants": {"B": {"effective_coordination_number": 2.9, "oxygen_bond_angstrom": 1.364, "share_of_its_oxygens_on_Si": 0.25, "share_of_its_oxygens_on_Hf": 0.67}, "Mo": {"effective_coordination_number": 4.27, "oxygen_bond_angstrom": 1.807, "share_of_its_oxygens_on_Si": 0.22, "share_of_its_oxygens_on_Hf": 0.5}}, "Si_O_Si_bridges": 44, "oxygens_on_one_Si": 8, "O_O_bonds": 0}, "structure_from_the_learned_potentials": {"cell_angstrom": [10.5, 10.5, 30.0], "elements": "O O O O O Si Si O Si Si Si O Si Si O O O Si O Si Si O O Si Si Si O O O O O Si O O O O O O O O Si O O O Si O O O O O O O O Si O O O Si Si O Si Si Si O Si O Si O O O O O Hf O O O Hf O Hf O O O O O O O Hf O O O Hf Hf O O O O Hf O O O O O O Hf Hf O Hf O Hf O O Hf O O Hf Hf O O Hf O Hf O Hf O Hf O Hf O O Hf O Hf O O Hf O O O O O O O Hf Hf O O O O Mo O Mo O O O O O B O O O O O O B O O Mo B B Mo", "tags": "10101100000011110010110100110001001100111010000101011100101101001011011021122222121211221221222121211111111222211122211221121112221212122121121111111111111111111111111111", "positions_angstrom": [[9.917, 7.43, 10.75], [6.463, 9.793, 5.368], [8.466, 6.019, 12.326], [7.145, 3.904, 5.749], [6.073, 5.105, 12.694], [9.336, 0.788, 9.133], [5.062, 9.721, 6.206], [4.737, 3.018, 6.292], [2.286, 0.317, 6.286], [1.471, 7.931, 7.555], [6.609, 5.971, 8.642], [3.157, 4.156, 8.022], [2.227, 5.463, 11.877], [9.758, 5.938, 11.367], [1.275, 8.135, 9.118], [3.054, 4.226, 12.444], [5.326, 6.929, 8.267], [5.747, 4.28, 6.484], [2.79, 6.685, 12.842], [3.699, 2.698, 7.482], [0.331, 8.684, 10.292], [3.051, 0.291, 10.235], [3.79, 0.089, 5.65], [3.775, 2.828, 12.768], [8.681, 3.822, 6.317], [6.807, 9.943, 8.636], [9.928, 9.977, 9.901], [4.12, 8.642, 11.181], [4.597, 8.189, 6.097], [6.177, 4.528, 8.035], [0.676, 4.201, 8.661], [3.638, 1.786, 10.078], [8.748, 3.639, 7.937], [8.982, 10.395, 5.429], [0.617, 5.472, 12.142], [6.765, 5.87, 10.234], [1.889, 9.407, 6.998], [8.011, 6.479, 7.921], [9.753, 2.189, 9.853], [7.702, 0.73, 9.101], [2.153, 4.211, 9.272], [4.516, 2.015, 8.701], [1.442, 4.512, 17.883], [9.978, 0.842, 7.645], [9.97, 1.032, 6.03], [5.452, 10.163, 7.746], [8.366, 7.775, 5.606], [2.358, 2.805, 10.058], [2.732, 6.909, 7.303], [1.409, 9.057, 11.432], [0.962, 0.732, 5.422], [3.226, 7.42, 15.919], [2.638, 2.009, 13.544], [2.9, 9.681, 11.43], [9.45, 2.54, 5.67], [2.49, 1.681, 7.16], [6.392, 7.637, 12.102], [7.912, 9.303, 5.947], [5.704, 8.906, 11.404], [6.433, 9.156, 9.984], [9.066, 6.73, 6.661], [6.933, 6.156, 11.818], [4.341, 6.862, 6.957], [4.889, 5.607, 6.052], [6.145, 10.057, 14.042], [9.337, 5.275, 5.979], [9.741, 3.682, 9.203], [5.892, 10.148, 12.447], [0.046, 7.358, 6.991], [2.432, 5.478, 10.265], [9.352, 4.79, 10.3], [7.828, 9.237, 7.581], [9.64, 9.437, 23.092], [9.439, 10.213, 15.887], [1.594, 7.081, 18.512], [0.252, 0.687, 22.812], [6.971, 7.687, 24.183], [5.82, 2.437, 24.622], [4.38, 2.435, 23.102], [3.012, 9.429, 24.564], [9.161, 6.03, 21.04], [0.568, 5.938, 24.628], [1.131, 0.347, 14.186], [5.82, 5.94, 24.622], [3.076, 10.302, 12.899], [7.522, 9.713, 19.483], [6.972, 4.188, 24.188], [3.01, 5.932, 24.576], [0.701, 0.464, 19.87], [0.253, 4.185, 22.815], [9.637, 2.437, 23.094], [5.442, 9.32, 19.348], [2.975, 0.686, 22.617], [5.5, 4.185, 22.806], [3.011, 2.428, 24.581], [3.923, 4.619, 18.685], [9.638, 5.937, 23.091], [6.685, 4.565, 19.77], [0.568, 2.434, 24.632], [9.666, 4.274, 18.86], [6.18, 0.661, 18.339], [4.036, 2.353, 20.955], [7.758, 9.91, 14.229], [4.64, 0.662, 16.777], [0.829, 0.256, 16.157], [5.958, 6.582, 17.428], [2.523, 7.236, 20.528], [5.502, 7.683, 22.796], [4.383, 5.933, 23.101], [2.978, 7.673, 22.616], [8.259, 2.441, 24.56], [8.418, 7.858, 20.357], [2.012, 5.049, 15.192], [1.01, 9.329, 17.5], [1.72, 7.682, 24.201], [1.718, 4.182, 24.208], [8.228, 4.187, 22.603], [1.551, 5.553, 20.616], [5.405, 5.93, 19.296], [8.228, 0.691, 22.603], [6.969, 0.688, 24.185], [6.443, 7.553, 20.023], [3.103, 4.163, 16.87], [8.259, 9.438, 24.552], [2.9, 4.053, 20.454], [3.956, 7.731, 19.107], [2.839, 0.742, 20.446], [2.975, 4.175, 22.624], [0.569, 9.435, 24.629], [4.385, 9.434, 23.094], [8.537, 1.286, 18.674], [1.72, 0.683, 24.203], [7.784, 8.563, 16.209], [0.256, 7.688, 22.807], [8.461, 4.259, 20.514], [5.82, 9.437, 24.615], [8.26, 5.941, 24.555], [4.398, 9.74, 20.977], [8.23, 7.685, 22.6], [3.604, 10.448, 18.691], [4.16, 5.893, 20.962], [5.498, 0.687, 22.8], [10.341, 2.193, 19.005], [2.815, 8.702, 17.543], [7.293, 3.696, 15.118], [0.574, 1.863, 17.206], [9.496, 2.606, 20.932], [1.729, 9.129, 20.631], [2.191, 6.718, 14.624], [6.618, 6.346, 14.948], [5.958, 4.473, 14.484], [0.739, 7.552, 14.608], [5.604, 0.689, 15.04], [4.713, 4.829, 15.75], [9.336, 7.087, 18.798], [9.831, 9.247, 20.878], [7.503, 0.459, 18.81], [10.232, 6.052, 16.549], [2.979, 10.238, 16.146], [3.672, 2.355, 16.833], [1.777, 2.556, 19.853], [5.465, 8.652, 14.623], [4.433, 2.18, 11.434], [8.401, 9.63, 15.39], [5.167, 9.007, 17.198], [5.003, 3.047, 13.798], [0.164, 5.885, 18.145], [2.246, 0.688, 13.565], [0.516, 9.744, 20.404], [6.226, 7.706, 16.045]]}, "structure_after_r2SCAN": {"cell_angstrom": [10.5, 10.5, 30.0], "elements": "O O O O O Si Si O Si Si Si O Si Si O O O Si O Si Si O O Si Si Si O O O O O Si O O O O O O O O Si O O O Si O O O O O O O O Si O O O Si Si O Si Si Si O Si O Si O O O O O Hf O O O Hf O Hf O O O O O O O Hf O O O Hf Hf O O O O Hf O O O O O O Hf Hf O Hf O Hf O O Hf O O Hf Hf O O Hf O Hf O Hf O Hf O Hf O O Hf O Hf O O Hf O O O O O O O Hf Hf O O O O Mo O Mo O O O O O B O O O O O O B O O Mo B B Mo", "tags": "10101100000011110010110100110001001100111010000101011100101101001011011021122222121211221221222121211111111222211122211221121112221212122121121111111111111111111111111111", "positions_angstrom": [[9.914, 7.423, 10.747], [6.463, 9.793, 5.368], [8.454, 6.017, 12.329], [7.145, 3.904, 5.749], [6.036, 5.161, 12.712], [9.336, 0.789, 9.134], [5.062, 9.721, 6.206], [4.737, 3.018, 6.292], [2.286, 0.317, 6.286], [1.471, 7.931, 7.555], [6.609, 5.971, 8.642], [3.157, 4.156, 8.022], [2.206, 5.447, 11.903], [9.742, 5.932, 11.367], [1.27, 8.132, 9.117], [2.996, 4.186, 12.465], [5.326, 6.929, 8.267], [5.747, 4.28, 6.484], [2.761, 6.655, 12.88], [3.699, 2.698, 7.482], [0.323, 8.679, 10.29], [3.067, 0.291, 10.255], [3.79, 0.089, 5.65], [3.776, 2.823, 12.795], [8.681, 3.822, 6.317], [6.807, 9.943, 8.636], [9.922, 9.97, 9.891], [4.119, 8.633, 11.191], [4.597, 8.189, 6.097], [6.177, 4.528, 8.035], [0.676, 4.201, 8.661], [3.643, 1.789, 10.087], [8.748, 3.639, 7.937], [8.982, 10.395, 5.429], [0.594, 5.452, 12.138], [6.764, 5.89, 10.236], [1.889, 9.407, 6.998], [8.011, 6.479, 7.921], [9.757, 2.189, 9.853], [7.702, 0.734, 9.088], [2.154, 4.208, 9.276], [4.516, 2.015, 8.701], [1.424, 4.573, 17.957], [9.978, 0.842, 7.645], [9.97, 1.032, 6.03], [5.452, 10.163, 7.746], [8.366, 7.775, 5.606], [2.357, 2.794, 10.045], [2.732, 6.909, 7.303], [1.403, 9.058, 11.422], [0.962, 0.732, 5.422], [3.075, 7.479, 15.961], [2.686, 1.968, 13.596], [2.897, 9.67, 11.439], [9.45, 2.54, 5.67], [2.49, 1.681, 7.16], [6.423, 7.675, 12.102], [7.912, 9.303, 5.947], [5.698, 8.928, 11.418], [6.419, 9.184, 9.992], [9.066, 6.73, 6.661], [6.921, 6.176, 11.827], [4.341, 6.862, 6.957], [4.889, 5.607, 6.052], [6.081, 10.107, 14.064], [9.337, 5.275, 5.979], [9.74, 3.68, 9.204], [5.856, 10.175, 12.457], [0.046, 7.358, 6.991], [2.432, 5.461, 10.287], [9.338, 4.793, 10.29], [7.828, 9.237, 7.581], [9.651, 9.475, 23.152], [9.374, 10.347, 15.91], [1.557, 7.146, 18.602], [0.263, 0.726, 22.873], [6.982, 7.725, 24.244], [5.831, 2.475, 24.683], [4.391, 2.473, 23.163], [3.023, 9.467, 24.625], [9.164, 6.066, 21.098], [0.578, 5.976, 24.689], [1.13, 0.337, 14.23], [5.831, 5.979, 24.683], [3.056, 10.268, 12.917], [7.508, 9.752, 19.546], [6.983, 4.226, 24.249], [3.021, 5.97, 24.637], [0.699, 0.505, 19.923], [0.264, 4.224, 22.876], [9.648, 2.476, 23.155], [5.427, 9.354, 19.395], [2.986, 0.724, 22.678], [5.511, 4.223, 22.867], [3.022, 2.466, 24.642], [3.914, 4.683, 18.718], [9.649, 5.976, 23.152], [6.68, 4.614, 19.824], [0.579, 2.473, 24.692], [9.65, 4.32, 18.92], [6.183, 0.677, 18.35], [4.039, 2.394, 21.006], [7.698, 10.019, 14.259], [4.61, 0.707, 16.827], [0.78, 0.313, 16.209], [5.996, 6.636, 17.469], [2.545, 7.284, 20.605], [5.512, 7.722, 22.857], [4.394, 5.972, 23.162], [2.988, 7.711, 22.677], [8.27, 2.479, 24.621], [8.402, 7.9, 20.432], [1.921, 5.055, 15.239], [0.939, 9.369, 17.54], [1.731, 7.721, 24.262], [1.729, 4.22, 24.268], [8.239, 4.225, 22.664], [1.577, 5.608, 20.692], [5.416, 5.974, 19.335], [8.238, 0.73, 22.664], [6.98, 0.726, 24.246], [6.429, 7.593, 20.076], [3.066, 4.21, 16.93], [8.27, 9.476, 24.613], [2.912, 4.096, 20.516], [3.946, 7.775, 19.141], [2.836, 0.787, 20.512], [2.986, 4.213, 22.684], [0.58, 9.473, 24.69], [4.396, 9.472, 23.155], [8.537, 1.313, 18.718], [1.731, 0.721, 24.264], [7.77, 8.636, 16.208], [0.267, 7.726, 22.868], [8.454, 4.305, 20.582], [5.831, 9.475, 24.676], [8.271, 5.979, 24.616], [4.407, 9.772, 21.027], [8.241, 7.723, 22.661], [3.598, 10.488, 18.742], [4.179, 5.933, 21.01], [5.509, 0.725, 22.861], [10.336, 2.24, 19.076], [2.749, 8.755, 17.604], [7.239, 3.81, 15.189], [0.603, 1.915, 17.272], [9.498, 2.651, 20.98], [1.736, 9.177, 20.689], [2.103, 6.713, 14.654], [6.56, 6.417, 14.955], [5.904, 4.556, 14.521], [0.63, 7.506, 14.554], [5.511, 0.732, 15.052], [4.62, 4.926, 15.75], [9.287, 7.11, 18.861], [9.839, 9.275, 20.928], [7.502, 0.483, 18.85], [10.24, 6.12, 16.617], [2.931, 10.303, 16.227], [3.69, 2.424, 16.903], [1.774, 2.606, 19.925], [5.433, 8.697, 14.644], [4.428, 2.192, 11.446], [8.347, 9.729, 15.413], [5.136, 9.037, 17.204], [5.005, 3.103, 13.808], [0.142, 5.944, 18.222], [2.248, 0.661, 13.605], [0.518, 9.785, 20.462], [6.205, 7.769, 16.081]]}, "run_times": ["melt and quench of 2 cells with the learned potential PET-MAD, 64 runs (170 atoms): 2,168 to 5,358 s each on 4 vCPUs (AMD EPYC, Intel Xeon).", "r²SCAN relaxation, 128 runs (170 atoms): 112 to 1,341 s each on 16 vCPUs (AMD EPYC, Intel Xeon).", "HSE06 single point, 4 runs (170 atoms): 652 to 922 s each on 16 vCPUs (AMD EPYC, Intel Xeon)."]}